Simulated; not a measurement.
{"formula": "SrCaO2", "space_group": "I4_1/amd", "property": "lattice thermal conductivity", "of": {"temperature_K": 300}, "method": {"name": "the phonons' Boltzmann equation with three-phonon, four-phonon and isotope scattering, and wave-like tunnelling between branches, on forces from r²SCAN", "program": "The DFT code, phono3py 4.13 and FourPhonon 1.3, with our own scripts for the force constants", "known_error": "In our test of r²SCAN near 300 K on 44 crystals that are bonded in three dimensions, it lay typically 13% above single crystals' measured values and 50% above polycrystals', and one in ten was off by a factor of 2."}, "notes": ["Sr and Ca are ordered here on sites with like surroundings, over which a real sample may mix them at random. The conductivity is the ordered model's. Scattering by disorder is left out, so the disordered alloy's may be several times lower, above all where it mixes unlike masses.", "The conductivity is a mean over directions, for the perfect lattice as it is at 0 K, whether or not that survives to this temperature.", "The force constants were fitted to the forces in 90 randomly displaced supercells, with Born charges found by perturbation theory with r²SCAN.", "The strongest bonds set the cubic forces' share, which says little of a loosely held atom.", "The carriers' medians are weighted by the heat that each mode carries, and that of the free path needn't be the product of the other two. These medians follow whichever modes still carry the heat, so more scattering can raise them.", "Branches are counted from the lowest at each wavevector.", "The phonons' mesh has 1,210 wavevectors, and a listed mode's share of the heat is that of all its equivalent wavevectors together. The modes nearest Γ also stand for the longer waves that the mesh misses, so their shares, and those of the lowest frequencies, depend on the mesh.", "Tunnelling between branches is in the conductivity, and is left out of the shares of the heat and of the medians.", "Wavevectors q are in the reciprocal axes of the conventional cell.", "The remaining notes are on the crystal's structure and ground state.", "The gap in r²SCAN is typically 20 to 30% too narrow, by our tests."], "caution": "The crystal's structure or ground state is in some doubt; see the notes after the results.", "structure": {"origin_choice": 2, "cell": {"a": 5, "c": 9.926}, "sites": [["Sr", "4a", 0, 0.75, 0.125], ["Ca", "4b", 0, 0.25, 0.375], ["O", "8e", 0, 0.25, 0.1351]], "relaxed_in": "r²SCAN", "starting_structure": "a calculated one from the Alexandria database"}, "values": {"conductivity_W_per_m_K": 7.3, "conductivity_by_axis_W_per_m_K": {"a": 7.3, "b": 7.3, "c": 7.2}, "isotopically_pure_conductivity_W_per_m_K": 7.3, "conductivity_in_100_nm_grains_W_per_m_K": 3.9, "frequency_below_which_heat_is_carried_in_100_nm_grains_cm-1": {"50%": 94, "90%": 256}, "percent_of_heat_by_the_lowest_three_branches_in_100_nm_grains": 71, "lattice_thermal_diffusivity_mm2_per_s": 3.1, "isochoric_heat_capacity_MJ_per_m3_K": 2.34, "heat_carriers": {"median_free_path_nm": 86, "median_speed_km_per_s": 3.7, "median_lifetime_ps": 15, "percent_of_heat_capacity_that_carries_half_the_heat": 0.3}, "frequency_below_which_heat_is_carried_cm-1": {"50%": 56, "90%": 179}, "percent_of_heat_by_frequency_cm-1": {"0 to 50": 43, "50 to 100": 33, "100 to 150": 12, "150 to 200": 3, "200 to 250": 3, "250 to 300": 2, "over 300": 3}, "percent_of_heat_by_branch": {"1": 39, "2": 29, "3": 17, "4": 2, "5": 2, "6": 1, "7 to 24": 10}, "modes_that_carry_the_most_heat": [{"branch": 2, "at": "q = (1/11, 0, 0)", "equivalent_wavevectors": 4, "frequency_cm-1": 23, "speed_km_per_s": 3.8, "lifetime_ps": 240, "percent_of_heat": 9.8}, {"branch": 1, "at": "q = (1/11, 0, 0)", "equivalent_wavevectors": 4, "frequency_cm-1": 23, "speed_km_per_s": 3.7, "lifetime_ps": 200, "percent_of_heat": 7.7}, {"branch": 1, "at": "q = (1/11, 0, 1/5)", "equivalent_wavevectors": 8, "frequency_cm-1": 35, "speed_km_per_s": 3.8, "lifetime_ps": 89, "percent_of_heat": 6.7}, {"branch": 1, "at": "q = (1/11, 1/11, 0)", "equivalent_wavevectors": 4, "frequency_cm-1": 33, "speed_km_per_s": 3.8, "lifetime_ps": 120, "percent_of_heat": 4.4}, {"branch": 1, "at": "q = (0, 0, 1/5)", "equivalent_wavevectors": 2, "frequency_cm-1": 27, "speed_km_per_s": 3.9, "lifetime_ps": 160, "percent_of_heat": 3.9}, {"branch": 2, "at": "q = (0, 0, 1/5)", "equivalent_wavevectors": 2, "frequency_cm-1": 27, "speed_km_per_s": 3.9, "lifetime_ps": 160, "percent_of_heat": 3.9}, {"branch": 3, "at": "q = (1/11, 0, 1/5)", "equivalent_wavevectors": 8, "frequency_cm-1": 60, "speed_km_per_s": 6.4, "lifetime_ps": 13, "percent_of_heat": 2.8}, {"branch": 3, "at": "q = (1/11, 1/11, 1/5)", "equivalent_wavevectors": 8, "frequency_cm-1": 71, "speed_km_per_s": 6.3, "lifetime_ps": 14, "percent_of_heat": 2.5}], "heat_capacity_weighted_anharmonic_linewidth_percent_of_frequency": 3.2, "cubic_forces_at_classical_thermal_displacements_percent_of_harmonic": 14, "four_phonon_percent_of_heat_carrying_phonons_scattering": 9, "tunnelling_percent_of_conductivity": 5}, "ground_state": {"method": "r²SCAN", "program": "dft", "energy_above_hull_meV_per_atom": 35, "magnetic_order": "none"}, "notes_on_the_results": {"notes": ["The conductivity would be 12% higher without four-phonon scattering, and unchanged in the relaxation-time approximation.", "Our own correction for the longest sound waves, which phono3py's mesh samples poorly, gives 17% of the conductivity.", "The grains' walls are taken to scatter every phonon. The conductivity in grains includes 0.35 W/(m K) of tunnelling, which was calculated again with the walls' scattering added to the modes' widths.", "Tunnelling isn't calculated again for the mean values without four-phonon scattering and with one isotope of each element, but is held at 0.35 W/(m K).", "By the fitted force constants, the lowest optical mode at Γ is 142 cm⁻¹, moving the atoms mostly perpendicular to c, with 79% of its kinetic energy on Sr and 14% on Ca; and the lowest mode of the waves that double the cell, at q = (1/2, 0, 1/2), is 102 cm⁻¹, moving the atoms mostly along c, with 91% of its kinetic energy on Sr. A mode can be low because its atoms are heavy, so these shares needn't show which atom is held most loosely.", "A separate calculation of its harmonic spectrum, by frozen waves, found no imaginary mode at its own wavevectors.", "The remaining notes are on the crystal's structure and ground state.", "Another structure of this formula, one from Alexandria in space group R-3m, lies 6 meV per atom below the crystal."]}, "run_times": {"this_property": ["Drawing of randomly displaced supercells: 1 s on 4 vCPUs (AMD EPYC).", "r²SCAN single point, 92 runs: from 7 s (24 atoms, 2×2×2 k-mesh) to 25 s (40 atoms, 2×2×2 k-mesh) on 4 vCPUs (AMD EPYC), summing to 25 min.", "r²SCAN single point, 2 runs (40 atoms, 12 k-points): 11 to 13 s each on 16 vCPUs (AMD EPYC).", "r²SCAN DFPT permittivity and Born charges with their ground state (8 atoms, 75 k-points, further k-points of its own for the field's response): 15 s on 4 vCPUs (AMD EPYC).", "phono3py and FourPhonon, phonon Boltzmann transport with three-phonon scattering and randomly sampled four-phonon processes, after a fit of force constants to given forces (8 atoms, 1,210 three-phonon q-points): 2.6 min on 16 vCPUs (Intel Xeon).", "Together these used 2.5 vCPU-hours."]}}